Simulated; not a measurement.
{"material": "amorphous Sb₅₉Se₂₇Te₁₄", "family": "selector and phase-change alloys", "design": {"base": "Sb", "second": "Se", "second_percent": 27, "third": "Te", "third_percent": 14, "fourth": null, "fourth_percent": 0}, "nominal_atomic_percent": {"Sb": 59.0, "Se": 27.0, "Te": 14.0}, "method": "One cell of this glass, which learned potentials quenched from the melt and DFT then relaxed. One cell's values scatter about the glass's. The melts were cooled under a load, which was chosen to bring six trial glasses near their measured densities. So fast a quench leaves more disorder than a real glass has, and the composition may really crystallise or unmix. VASP then calculated the cells in r²SCAN+rVV10 at one k-point, without spin. A cell counts as relaxed if no force is over 0.15 eV/Å. A learned potential proposes how the ions follow a strain or a field, and directions in which it slides are pinned. That can leave one cell's modulus a fifth too high. The moduli are Voigt's averages, an upper bound. Neighbours are counted within 0.4 Å of the sum of their covalent radii but not across four-membered rings, and their means are over the atoms. The mean bond length averages each kind of bond's median. The formation energy is from the elements' crystals and molecules, whose runs had their own cutoff and k-meshes, with no correction. The electrons' responses are plain r²SCAN's. The spectrum is of independent electrons on a finer mesh, with the empty bands raised by HSE06's shift. Tauc's line is fitted where α is 100,000 to 400,000 per cm. The index is at 1550 nm, from that spectrum alone. The index leaves out the defects' absorption, below the Tauc gap or under 0.25 eV in r²SCAN. A nearly gapless cell's index can be a fifth from the others'.", "check_against_measurements": {"summary": "Against measurements on chalcogenide films and glasses, this method's mean error, and its root-mean-square error in a change, were: density 3% low and 4% (32 cases, and 1 with no value); Young's modulus 14% low and 20% (32 cases); index 7% high and 11% (18 cases); dielectric constant κ 4% high and 24% (8 cases, and 2 with no value); Tauc gap 22% low and 29% (27 cases). Over amorphous materials of all sorts, they were 1% high and 2% for 50 bond lengths, and 1% high and 13% for 53 coordination numbers. Between like materials the Tauc gap did no better than predicting no change. There were too few cases to judge dielectric constant κ. No formation energy or thermal conductivity was compared.", "properties": {"density": {"bar": "met", "least_change_taken_as_resolved": "10%"}, "Young's modulus": {"bar": "missed, with an error in a change of 20%, against a bar of 13% and 44% for predicting no change", "least_change_taken_as_resolved": "22%"}, "refractive index": {"bar": "missed, with an error in a change of 11%, against a bar of 3.5% and 22% for predicting no change", "least_change_taken_as_resolved": "13%"}, "mean bond length": {"bar": "missed, with an error in a change of 2.7% among films, against a bar of 2% and 22% for predicting no change", "least_change_taken_as_resolved": "4%"}, "mean coordination number": {"bar": "missed, with an error in a change of 13% (15% among films), against a bar of 10% and 69% for predicting no change", "least_change_taken_as_resolved": "17%"}}, "failed": {"Tauc gap, between like materials": "an error in a change of 29%, against a bar of 9% and 24% for predicting no change"}}, "atoms_in_the_cell": {"Sb": 58, "Se": 27, "Te": 14}, "density_g_per_cm3": 5.785, "youngs_modulus_gpa": 24.057, "mean_coordination": 2.788, "mean_bond_length_angstrom": 2.805, "formation_energy_ev_per_atom": -0.038, "bulk_modulus_gpa": 18.398, "shear_modulus_gpa": 9.382, "failures": [], "structure_from_the_learned_potential": {"cubic_cell_side_angstrom": 14.536, "positions_angstrom": {"Sb": [[7.099, 14.004, 13.383], [4.981, 1.0, 12.135], [1.243, 13.017, 6.804], [6.524, 10.909, 3.5], [3.571, 14.418, 7.702], [6.578, 4.526, 4.568], [11.206, 2.205, 1.972], [9.268, 7.475, 0.274], [12.799, 14.127, 4.03], [0.238, 2.486, 1.916], [9.276, 1.189, 6.247], [8.719, 1.749, 10.394], [8.234, 8.807, 5.442], [12.344, 12.179, 9.59], [8.572, 6.469, 3.708], [2.229, 6.4, 3.92], [0.161, 13.764, 10.262], [5.303, 3.188, 8.174], [13.704, 9.621, 9.877], [5.13, 5.304, 12.937], [2.837, 9.879, 1.036], [2.632, 8.311, 11.595], [6.069, 12.572, 9.701], [5.525, 12.843, 5.468], [2.919, 4.05, 2.36], [4.11, 9.973, 7.698], [11.428, 4.349, 12.07], [10.653, 10.436, 4.52], [3.104, 11.285, 5.348], [12.366, 13.71, 1.195], [5.62, 7.857, 6.481], [9.628, 12.73, 1.448], [12.334, 3.147, 8.554], [12.929, 6.068, 2.048], [4.964, 0.566, 3.668], [1.754, 5.722, 0.135], [4.233, 9.025, 3.428], [3.851, 2.05, 5.876], [1.368, 3.486, 7.207], [11.677, 9.804, 13.219], [5.62, 4.731, 1.295], [9.59, 7.811, 7.803], [5.441, 11.63, 13.911], [13.37, 10.95, 1.73], [11.613, 2.315, 4.858], [13.403, 11.327, 4.589], [2.065, 7.773, 7.791], [1.422, 4.731, 10.845], [13.162, 7.29, 5.985], [9.408, 10.162, 9.455], [8.363, 3.909, 6.902], [7.538, 1.856, 3.894], [7.537, 8.656, 11.063], [3.594, 5.721, 6.411], [2.849, 2.182, 9.405], [8.328, 3.558, 14.333], [14.272, 12.669, 12.929], [2.731, 14.131, 0.99]], "Se": [[11.484, 8.519, 10.953], [3.998, 7.728, 13.728], [11.816, 7.27, 14.185], [6.497, 3.1, 11.72], [6.827, 1.047, 8.543], [10.064, 4.57, 1.588], [5.524, 10.288, 11.013], [10.32, 2.224, 13.072], [12.006, 9.274, 7.301], [11.826, 7.952, 3.802], [6.9, 7.038, 8.575], [0.49, 6.856, 12.169], [14.489, 10.09, 12.487], [8.693, 1.176, 1.62], [5.666, 12.714, 1.808], [13.265, 2.79, 10.998], [10.345, 10.193, 1.909], [13.995, 4.349, 0.042], [8.78, 9.693, 13.382], [8.456, 5.856, 12.932], [0.911, 0.999, 14.34], [3.184, 12.853, 13.215], [0.801, 8.72, 5.588], [1.387, 11.788, 2.139], [14.132, 1.579, 7.395], [11.703, 12.631, 12.099], [2.942, 3.821, 13.041]], "Te": [[14.433, 4.737, 4.312], [1.013, 0.337, 4.07], [10.869, 0.643, 8.747], [8.479, 13.05, 11.07], [7.58, 11.482, 7.604], [4.969, 1.515, 0.383], [6.244, 7.514, 1.883], [14.282, 5.629, 8.522], [9.632, 4.521, 9.812], [3.814, 6.213, 10.019], [10.544, 5.083, 5.554], [1.822, 11.652, 9.392], [9.244, 13.036, 4.219], [0.5, 8.066, 1.606]]}}, "structure_relaxed_by_dft": {"cubic_cell_side_angstrom": 14.662, "positions_angstrom": {"Sb": [[7.401, 14.164, 13.47], [5.211, 0.992, 12.305], [1.233, 13.289, 6.629], [6.588, 11.045, 3.517], [3.547, 14.609, 7.752], [6.509, 5.035, 4.934], [11.427, 2.261, 1.935], [9.361, 7.527, 0.262], [12.878, 14.447, 4.297], [0.685, 2.649, 1.638], [9.002, 1.563, 5.606], [8.825, 1.533, 10.253], [8.21, 8.925, 5.569], [12.398, 12.451, 9.855], [8.586, 6.641, 3.749], [2.345, 6.358, 3.802], [0.123, 13.987, 10.48], [5.227, 3.157, 8.337], [13.968, 9.934, 10.074], [5.258, 5.412, 12.882], [2.679, 9.957, 1.278], [2.617, 8.491, 11.599], [6.064, 12.532, 9.88], [5.708, 12.982, 5.525], [3.382, 3.885, 2.6], [4.011, 9.966, 7.748], [11.666, 4.208, 12.027], [10.561, 10.552, 4.614], [3.203, 11.454, 5.408], [12.69, 13.613, 1.507], [5.528, 7.734, 6.553], [9.885, 12.833, 1.449], [12.287, 2.722, 8.583], [12.954, 6.132, 2.016], [5.155, 0.685, 3.811], [1.849, 5.932, 14.539], [4.269, 9.168, 3.616], [3.861, 2.11, 5.914], [1.186, 3.356, 7.317], [11.723, 9.849, 13.396], [5.701, 4.924, 1.143], [9.741, 7.794, 7.784], [5.826, 11.804, 14.131], [13.581, 11.047, 2.624], [11.615, 2.532, 4.834], [13.21, 11.77, 5.514], [1.723, 8.139, 7.646], [1.38, 4.71, 10.869], [13.341, 7.267, 5.86], [9.429, 10.118, 9.525], [8.345, 4.05, 6.972], [7.376, 2.587, 3.419], [7.502, 8.527, 10.981], [3.207, 5.923, 6.543], [2.774, 2.126, 9.575], [8.54, 3.498, 14.427], [14.386, 12.831, 13.155], [3.001, 14.284, 0.929]], "Se": [[11.676, 8.737, 11.071], [3.926, 7.847, 13.769], [11.905, 7.251, 14.222], [6.69, 3.117, 11.94], [6.845, 1.057, 8.53], [10.173, 4.559, 1.791], [5.564, 10.244, 11.205], [10.522, 2.238, 13.239], [12.078, 9.059, 7.379], [11.968, 7.946, 3.735], [6.793, 6.981, 8.749], [0.561, 6.889, 12.331], [14.646, 10.26, 12.619], [9.171, 1.009, 1.651], [5.848, 12.935, 1.832], [13.254, 2.369, 11.013], [10.478, 10.233, 2.017], [14.286, 4.332, 14.586], [8.949, 9.698, 13.477], [8.606, 5.809, 13.085], [1.208, 0.995, 14.252], [3.456, 12.786, 13.47], [0.671, 8.924, 5.305], [1.417, 11.945, 2.436], [14.171, 1.297, 7.39], [11.82, 12.824, 12.413], [3.09, 3.944, 13.011]], "Te": [[0.007, 4.761, 4.158], [0.999, 0.367, 4.176], [10.658, 0.343, 8.399], [8.535, 12.954, 11.154], [7.465, 11.372, 7.755], [5.117, 1.532, 0.43], [6.259, 7.671, 1.838], [14.196, 5.358, 8.597], [9.777, 4.343, 9.857], [3.58, 6.335, 9.963], [10.547, 5.339, 5.7], [1.762, 11.914, 9.513], [9.314, 13.104, 4.222], [0.377, 8.257, 1.181]]}}, "run_times": ["melt and quench on a learned NEP in LAMMPS, and an anneal on PET-MAD-S 1.6, 6 runs (99 to 101 atoms): 968 to 1,256 s each on 4 vCPUs (AMD EPYC).", "r²SCAN+rVV10 relaxation in VASP, 6 runs (99 to 101 atoms): 609 to 2,224 s each on 16 vCPUs (AMD EPYC).", "a step, with no result, 4 runs: 79 to 7,411 s each on 16 vCPUs (AMD EPYC).", "r²SCAN+rVV10 elastic constants in VASP, 6 runs (99 to 101 atoms): 780 to 1,951 s each on 16 vCPUs (AMD EPYC, Intel Xeon).", "HSE06 levels in VASP, 4 runs (99 to 101 atoms): 135 to 261 s each on 16 vCPUs (AMD EPYC).", "r²SCAN optical spectrum in VASP, 4 runs (99 to 101 atoms): 289 to 619 s each on 16 vCPUs (AMD EPYC, Intel Xeon)."]}